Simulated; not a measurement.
{"formula": "Y8Pd2Ag", "space_group": "C2/m", "property": "relaxed structure and formation energy", "method": {"name": "r²SCAN", "program": "dft", "known_error": "On alloys and other crystals with few anions or none in our tests, it missed measured formation enthalpies by 0.05 eV per atom and volumes by 1.5% on average. Its competing phases and elements may have used any of our builds. Put on one zero, their energies agreed within 0.13 meV per atom in nine of ten, but about one magnetic run in fifty ended in another state."}, "notes": ["A learned potential took the relaxation's first steps, and DFT finished it. No distortion of lower symmetry was looked for, except any that an order of spins or orbitals brings, so the crystal may be unstable against one.", "The hull is built from a list of measured and predicted phases of these elements, in the same method. Most of those were relaxed by a learned potential and then loosely by DFT, which in a few left the potential's cell as it was.", "In our tests the cohesive energies of 22 transition metals missed by 0.4 eV per atom on average, and a compound carries its elements' errors in proportion.", "The states at the Fermi level are averaged over about 0.1 eV.", "A label such as Y1 counts that element's sites, in the structure's order.", "The formation energy is relative to hcp Y (ferromagnetic in r²SCAN, unlike the real metal; the moments lower that metal by about 40 meV per Y atom), fcc Pd (ferromagnetic in r²SCAN, unlike the real metal; the moments lower that metal by about 10 meV per Pd atom) and fcc Ag.", "Our list of phases has no other structure of this formula, so none was compared."], "caution": "Some of these results are doubtful; see the notes after them.", "structure": {"cell": {"a": 17.866, "b": 5.147, "c": 6.836, "beta": 106.87}, "sites": [["Y", "4i", 0.0926, 0, 0.464], ["Y", "4i", 0.1729, 0, 0.9856], ["Y", "4i", 0.299, 0, 0.6691], ["Y", "4i", 0.4652, 0, 0.2169], ["Pd", "4i", 0.3183, 0, 0.2758], ["Ag", "2a", 0, 0, 0]], "relaxed_in": "r²SCAN", "before_relaxation": {"source": "a calculated one from the Alexandria database", "space_group": "C2/m", "cell": {"a": 17.824, "b": 5.125, "c": 6.876, "beta": 106.16}, "sites": [["Y", "4i", 0.0928, 0, 0.4657], ["Y", "4i", 0.1717, 0, 0.9822], ["Y", "4i", 0.2989, 0, 0.6711], ["Y", "4i", 0.4664, 0, 0.2224], ["Pd", "4i", 0.3159, 0, 0.2741], ["Ag", "2a", 0, 0, 0]]}}, "values": {"formation_energy_eV_per_atom": -0.358, "energy_above_hull_meV_per_atom": 52, "cohesive_energy_eV_per_atom": 4.36, "band_gap_eV": 0.0, "states_at_fermi_level_per_eV_per_atom": 0.99, "unenhanced_sommerfeld_coefficient_mJ_per_K2_per_mol_of_atoms": 2.34, "density_g_per_cm3": 5.7, "volume_Å3_per_atom": 27.34, "magnetic_order": "ferromagnetic", "kind_of_order_is_decided_in_this_method": true, "net_moment_μB_per_formula_unit": 0.5, "dimensions_of_bonding": 3, "is_polar": false, "nearest_neighbours_Å": {"Y–Pd": 2.77, "Y–Ag": 3.12}, "neighbours": {"Y1": "1 Ag at 3.12 Å, 2 Pd at 3.27 Å and 10 Y at 3.44 to 3.93 Å", "Y2": "3 Pd (1 at 2.77 and 2 at 3.16 Å), 1 Ag at 3.12 Å and 9 Y at 3.43 to 3.93 Å", "Y3": "3 Pd (1 at 2.81 and 2 at 3.41 Å) and 8 Y at 3.43 to 3.56 Å", "Y4": "1 Pd at 2.77 Å, 2 Ag at 3.12 Å and 8 Y (3 at 3.53, 2 at 3.56 and 3 at 3.71 Å)", "Pd": "9 Y (3 at 2.77 to 2.81 and 6 at 3.16 to 3.41 Å)", "Ag": "8 Y at 3.12 Å [cube]"}, "lowest_mixture_of_other_formulas": [{"formula": "Y3Pd", "space_group": "Pnma", "share_of_atoms": 0.727, "formation_energy_eV_per_atom": -0.481, "structure_is_from": "the Materials Project"}, {"formula": "Y2Ag", "space_group": "Pnma", "share_of_atoms": 0.273, "formation_energy_eV_per_atom": -0.221, "structure_is_by_analogy": true}], "energy_above_that_mixture_meV_per_atom": 52}, "notes_on_the_results": {"notes": ["DFT often gives a metal weak moments that the real one lacks, so this one's may not be real."]}, "run_times": {"relaxation_and_ground_state": ["The learned potential PET-MAD, first guess at the structure, which DFT may not use (11 atoms): 20 s on 4 vCPUs (AMD EPYC).", "r²SCAN single point (11 atoms, 36 k-points, spin-polarised): 30 s on 4 vCPUs (AMD EPYC).", "r²SCAN single point, 12 runs (11 atoms): from 9 s (196 k-points, light settings) to 48 s (320 k-points, spin-polarised) on 16 vCPUs (AMD EPYC), summing to 5.0 min.", "r²SCAN relaxation (11 atoms, 144 k-points, spin-polarised, 6 steps): 59 s on 16 vCPUs (AMD EPYC).", "r²SCAN single point with band energies (11 atoms, 320 k-points, bands at 233 k-points, spin-polarised): 68 s on 16 vCPUs (AMD EPYC).", "Together these used 2.0 vCPU-hours."]}}